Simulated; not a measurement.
{"molecule": "Zn(OH)", "what": "The cross section and rate for the ionisation of hydroxozinc by electrons, with its polarisability, in the gas", "formula": "HOZn", "ligands": {"OH": "hydroxo"}, "about": "Each species is calculated as one molecule in vacuum, in its lowest form found. Molecules are chosen to fill series, and some have never been made.", "series": ["The ions of M(OH), in the gas", "The ions of ZnX, in the gas"], "method": {"structure": "The lowest form found of the neutral, a doublet, from starts that the learned potential OrbMol-v2 proposed. It was relaxed in ωB97X-D3(BJ), in PySCF.", "cross_section": "The binary-encounter-Bethe (BEB) model of Kim and Rudd (Phys. Rev. A 50, 3954), a formula with no fitted constant, on the binding and kinetic energies of Hartree–Fock orbitals from PySCF 2.15.1. Those are in def2-TZVP. The level with the largest share (98%) of the orbital that ωB97X-D3(BJ)'s ion lacks is moved to ωB97M-V's vertical ionisation energy, as is any that lies above that, and the others keep Hartree–Fock's energies, which are often too deep. The rates depend strongly on those levels, so they're rougher than the peak. It's the total over all the ions that a collision gives, but leaves out excitation followed by autoionisation. Orbitals of like energies are listed together. Atoms beyond Ne have that basis uncontracted, and SBKJC core potentials, after Huo and Kim (Chem. Phys. Lett. 319, 576). Ionisation from those cores is left out.", "on_G₀W₀'s_levels": "The same sum, on ωB97X-D3(BJ)'s orbitals in that basis, with their binding energies from PySCF's G₀W₀ (density-fitted, by analytic continuation), and with no level moved. Each estimates a band of the photoelectron spectrum, without spin–orbit coupling, though beyond about 20 eV a real band often breaks up into satellites. Levels that DFT puts deeper than 40 eV only keep DFT's energies, and are marked so. A level's make-up is Löwdin's, in the free atoms' orbitals. Each spin has levels of its own, which only roughly stand for the ion's multiplets.", "dipole_and_polarisability": "ωB97M-V without its VV10 term, in PySCF, with all electrons in x2c-TZVPPall and diffuse functions. The polarisability is the electronic part alone, from the dipole in small static fields."}, "checks_against_measurements": ["On 13 measured peak cross sections of main-group molecules (etchants, CO2 and halides of Si, Ga, Ge and Sn), BEB on Hartree–Fock's levels is off by a mean of 1.54 Å² (20.6%), and it misses the limits that were set beforehand (20% in values, 50% in their differences, and 85% of those with the right sign). Its mean signed error is -9.8%, and its largest is 3.71 Å². Its differences between related molecules are 38% off, and 10 of the 11 that are clearly not zero have the right sign. On those 13, BEB on G₀W₀'s levels is off by 22.7%, and misses the limits too. On 7 more (alcohols, oxides of nitrogen and C2H2), which are too few to judge, the two are off by 12.5% and 20.6%, or 16.1% and 19.5% with a rough value for SiMe4.", "The rates, and the cross sections away from the peak, aren't checked.", "On 240 measured photoelectron bands up to 20 eV, of 50 small closed-shell molecules with no metal (matched in order), G₀W₀ is off by a mean of 0.24 eV (1.6%) and at most 1.0 eV, which passes the limit of 3% that was set beforehand. On 58 measured first bands of closed shells, many with heavy atoms, G₀W₀ is off by a mean of 0.15 eV (1.3%) and at most 0.5 eV, which passes the limit of 3% that was set beforehand. Radicals' aren't checked.", "On 16 measured polarisabilities (of hydrides, halides, three metallocenes and OsO4), ωB97M-V is off by a mean of 0.31 Å³ (3.6%), which passes the limit of 6% that was set beforehand, as do its trends. It had no case like this one, so this counts as unchecked."], "vertical_ionisation_energy_eV": {"ωB97M-V": 8.7, "PBE0-D3(BJ)": 8.78, "r²SCAN-D4": 8.93, "B2GP-PLYP-D3(BJ)": 8.71, "CCSD(T)": 8.67}, "Hartree–Fock_orbitals_[binding_eV,kinetic_eV,electrons]": [[8.6, 19.3, 1, "moved to the ionisation energy"], [12.1, 60.9, 3], [13.1, 61.5, 1], [16.1, 67.5, 2], [21.9, 296.7, 10], [34.0, 73.7, 2], [106.5, 151.1, 6], [158.7, 79.2, 2], [557.9, 794.5, 2]], "BEB_cross_section_Å²": {"10 eV": 0.161, "12 eV": 0.404, "15 eV": 0.988, "20 eV": 1.91, "30 eV": 3.23, "50 eV": 4.43, "70 eV": 4.8, "100 eV": 4.85, "200 eV": 4.25, "500 eV": 2.85, "1000 eV": 1.86}, "its_peak": {"eV": 88, "Å²": 4.87}, "BEB_rate_coefficient_for_Maxwellian_electrons_m³_per_s": {"kT = 2 eV": {"value": 2.2e-16, "with_the_methods'_highest_and_lowest_ionisation_energies": [1.9e-16, 2.2e-16]}, "kT = 3 eV": {"value": 1.4e-15, "with_the_methods'_highest_and_lowest_ionisation_energies": [1.3e-15, 1.4e-15]}, "kT = 5 eV": {"value": 7.5e-15, "with_the_methods'_highest_and_lowest_ionisation_energies": [7.2e-15, 7.6e-15]}, "kT = 10 eV": {"value": 3.5e-14, "with_the_methods'_highest_and_lowest_ionisation_energies": [3.4e-14, 3.5e-14]}}, "on_G₀W₀'s_levels": {"G₀W₀_levels_[binding_eV,kinetic_eV,electrons,make-up]": [[8.6, 28.5, 1, "68% Zn 4s"], [10.8, 66.7, 2, "96% O 2p"], [11.2, 61.6, 1, "79% O 2p"], [11.9, 64.3, 1, "77% O 2p"], [15.0, 116.6, 2, "54% O 2p, 22% Zn 3d"], [17.6, 300.1, 8, "99% Zn 3d"], [17.8, 234.2, 2, "76% Zn 3d, 20% O 2p"], [29.3, 74.2, 2, "76% O 2s"], [90.6, 150.4, 6, "100% Zn 3p", "DFT's"], [137.8, 78.7, 2, "100% Zn 3s", "DFT's"], [521.9, 793.9, 2, "100% O 1s", "DFT's"]], "BEB_cross_section_Å²": {"10 eV": 0.146, "12 eV": 0.458, "15 eV": 1.1, "20 eV": 2.13, "30 eV": 3.6, "50 eV": 4.95, "70 eV": 5.39, "100 eV": 5.48, "200 eV": 4.89, "500 eV": 3.33, "1000 eV": 2.18}, "its_peak": {"eV": 94, "Å²": 5.49}, "BEB_rate_coefficient_for_Maxwellian_electrons_m³_per_s": {"kT = 2 eV": 2.3e-16, "kT = 3 eV": 1.5e-15, "kT = 5 eV": 8.4e-15, "kT = 10 eV": 3.9e-14}, "agreement": "Its first level, at 8.59 eV, is 1% below ωB97M-V's vertical ionisation energy. Its peak is 13% above that on Hartree–Fock's levels, and its rate at kT = 3 eV is 10% above theirs."}, "in_ωB97M-V": {"dipole_moment_D": 1.98, "mean_polarisability_Å³": 5.95}, "atoms_in_ωB97X-D3(BJ)_Å": "Zn 0.000 0.000 0.000; O -0.775 1.034 -1.285; H -0.186 1.650 -1.728", "run_times": ["ωB97X-D3(BJ) relaxations of a neutral species, with its vibrations, and its single points in four functionals and with spin–orbit coupling, and its ions at that structure, its Hartree–Fock orbitals and its dipole in small fields, in PySCF (3 atoms): 84 s on 4 vCPUs (AMD EPYC).", "ωB97X-D3(BJ) single points of a neutral and its cation, with the neutral's Hartree–Fock orbitals and G0W0 levels, in PySCF (3 atoms): 26 s on 4 vCPUs (AMD EPYC)."]}